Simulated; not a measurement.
{"formula": "HfZrFe2", "space_group": "P4/mmm", "property": "magnetocrystalline anisotropy and orbital moments", "method": {"name": "r²SCAN with spin–orbit coupling, in the projected form, by second variation, summed by tetrahedra", "program": "dft", "known_error": "On 20 ferromagnetic metals in our tests, given their measured structures and orders, it had the measured easy direction for 16 and the anisotropy constant within a factor of two for 10, but another order can reverse its sign. r²SCAN has no unique form for spins that can tilt. On 60 random magnets with small cells, in the DFT code but with smearing, older PAW data and coarser k-meshes, the spin–orbit part in its multicollinear form, which we trust less, differed from the projected form's by a median of 21%, and had the other sign for 6. In the projected form, second variation came within 10% of self-consistent runs for 56 of the 58 of those that had both."}, "notes": ["With so heavy an element, second variation can be a third off a self-consistent result.", "The anisotropy is for 0 K, and includes the dipolar energy. We haven't tested the orbital moments against measurements.", "The remaining notes are on the crystal's structure and ground state.", "r²SCAN puts the magnetic metals Cr, Fe and Co too low in energy beside many of their compounds, so one that has been made can seem unstable, most of all where that element is among its competing phases.", "r²SCAN can give a metal moments that are too large, or that the real one lacks, and can choose the wrong order."], "structure": {"cell": {"a": 3.173, "c": 6.262}, "sites": [["Hf", "1a", 0, 0, 0], ["Zr", "1b", 0, 0, 0.5], ["Fe", "2h", 0.5, 0.5, 0.2476]], "relaxed_in": "r²SCAN", "starting_structure": "a calculated one from the Alexandria database"}, "values": {"anisotropy_constant_MJ_per_m3": 1.88, "anisotropy_energy_meV_per_magnetic_atom": 0.37, "easy_axis": "c", "direction_is_clear_of_the_k_point_error": true, "orbital_moments_μB": {"spins along c": {"Fe": 0.018}, "spins along a": {"Fe": 0.015}}}, "ground_state": {"method": "r²SCAN", "program": "dft", "energy_above_hull_meV_per_atom": 116, "magnetic_order": "antiferromagnetic"}, "notes_on_the_results": {"notes": ["In the calculated order, spins are opposed in all of the Fe–Fe pairs at 3.10 Å and in 1/5 at 3.17 Å. The real crystal's pattern can be another.", "Spin–orbit coupling is added to the collinear state by second variation. In r²SCAN the spin moments within atomic spheres are Fe ±1.28 μB.", "The easy axis is c. Spins at right angles to it, along a, cost 0.369 meV per magnetic atom more, so K = 1.88 MJ/m³, to within about 0.26 from the k-points and how they are summed.", "In meV per magnetic atom, the energy along a less that along c is made of +0.368 from spin–orbit coupling in second variation with smearing, +0.012 from removing the smearing and −0.011 from the dipolar fields between the atoms (without a sample's shape). Half the change in each element's spin–orbit energy is Hf +0.335, Zr −0.005, Fe +0.026. That splits what two elements cause together equally between them, and would add up to the first part if second order were exact.", "Orbital moments are means over a site's atoms, projected on orthogonalised (Löwdin) atomic orbitals, in second variation, and positive where parallel to the atom's spin.", "The dipolar part is summed over the spin density of the run without spin–orbit coupling. It leaves out each atom's field on itself, taking an atom to be all the points that lie nearest to it. With touching spheres as the atoms, it would be −0.010 meV per magnetic atom, in place of −0.011.", "In its projected form, r²SCAN sees the spin density only along the direction that is being tested, so a tilt of the spins away from that direction has no exchange field.", "The finest k-mesh has 15,552 points. The directions' energies are summed on it by tetrahedra, which have no smearing but converge more slowly with the k-mesh. The density, the spin and orbital moments and the elements' shares have a Gaussian smearing of 0.1 eV. The PAW data and the cutoff, of 561 eV, are the defaults of the DFT code."]}, "run_times": {"this_property": ["r²SCAN single point (4 atoms, 576 k-points, spin-polarised): 16 s on 4 vCPUs (Intel Xeon).", "NumPy and SciPy, dipolar sum over the spin density: 1 s on 4 vCPUs (Intel Xeon).", "r²SCAN single point with force-theorem magnetic anisotropy, continued from the converged state, 2 runs (4 atoms, 576 k-points, spin-polarised): 1.7 min (4,608-point k-mesh for the non-self-consistent bands) and 3.9 min (15,552-point k-mesh for the non-self-consistent bands) on 4 vCPUs (Intel Xeon).", "Together these used 23 vCPU-minutes."]}}